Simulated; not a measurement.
{"formula": "Sr5Ca2Zn2", "space_group": "Cmce", "property": "Bader charges", "method": {"name": "r²SCAN, with Bader's analysis of the density", "program": "our DFT code", "known_error": "In our tests on over 100 crystals, our DFT code's and VASP's mean charges of an element differed by 0.01 e in the median, and by about 0.3 e at most, in perchlorates, where our DFT code's match a calculation with all the electrons."}, "notes": ["Sites are numbered by element in the order of the structure's list, and are given only where an element's atoms differ by 0.05 e or more.", "A Bader charge is not an oxidation state: in a salt it's usually smaller, and in an alloy it also counts how the atoms share the space.", "Our own script averages the atoms' charges, and gives any maximum of the density on a bond between two like atoms of a non-metal or metalloid to those atoms.", "Electrons between the atoms, as in an electride, count as an atom's unless the density has a maximum there."], "structure": {"cell": {"a": 22.621, "b": 8.188, "c": 8.206}, "sites": [["Sr", "4a", 0, 0, 0], ["Sr", "16g", 0.1113, 0.1862, 0.3138], ["Ca", "8d", 0.2367, 0, 0], ["Zn", "8f", 0, 0.106, 0.6061]], "relaxed_in": "r²SCAN", "starting_structure": "a calculated one from the Alexandria database"}, "values": {"mean_charges_e": {"Sr": 0.92, "Ca": -0.75, "Zn": -1.54}, "charges_of_unlike_sites_e": {"Sr1": 0.48, "Sr2": 1.02}, "mean_basin_volumes_Å3": {"Sr": 31.7, "Ca": 67.6, "Zn": 43.3}}, "ground_state": {"method": "r²SCAN", "program": "our DFT code", "energy_above_hull_meV_per_atom": 74, "magnetic_order": "none"}, "run_times": {"this_property": ["Our DFT code, r²SCAN single point with Bader charges (18 atoms, 144 k-points): 37 s on 16 vCPUs (Intel Xeon)."]}}